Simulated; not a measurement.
{"material": "4 layers of H-MoTe₂, stacked as AbA BcB AbA BcB", "series": ["4 layers of H-MoTe₂: the stacking changes", "H-MoTe₂ in alternating (ABA) stacking: the number of layers changes"], "method": "Plane-wave PAW DFT in VASP, with static nuclei and a dipole correction, for a free-standing stack. It's relaxed in r²SCAN+rVV10 at 380 eV and 12×12 k-points, and again in each of rev-vdW-DF2, optB86b-vdW and LDA, on that method's own lattice. The lattice is the lone layer's. HSE06-D3(BJ) gives single points on the r²SCAN+rVV10 structures, at 350 eV and 6×6 k-points. Levels are generalised Kohn–Sham ones, on the mesh and the lines of symmetry, or for HSE06 on its mesh and at the main method's edges and valleys. Spin–orbit coupling is left out unless it's named, and starts with spin were tried in r²SCAN+rVV10. Each layer's type of structure is assumed, and it may never have been made in that form. The stacking is chosen, and keeps its threefold symmetry. It needn't be the lowest. The FFT grids are set by hand, so that compared runs share them, and VASP warns wherever one is under its accurate size.", "definitions": "A stacking's letters are its planes' sites from the bottom, with capitals for the anions and a space between layers. Two layers are parallel if the sites run the same way from the first plane of each to its second. The binding energy is against the layers alone on the same lattice, per area of one interface, and a spacing is between the facing planes of atoms. The potential's step is the electrostatic potential in the vacuum above less that below, and so is positive where the dipole points up. An electron's vacuum level is that much higher below than above. The polarisation is the dipole per area, which is ε₀ times the step. The moved electrons are those that cross the middle of a gap as the layers are put together.", "known_errors": ["Against measurements, r²SCAN+rVV10's mean absolute error, as a share of their mean, is 16% for the steps of BN's and four dichalcogenides' parallel stacks of 2 to 6 layers (chiefly Wang et al., arXiv:2108.07659, and Cao et al., arXiv:2407.20303; 14 values, mostly too low; 18% in changes between like cases, with 13 of 16 the right way; mark met); 0.3% for hexagonal layers' lattice constants, against their bulk crystals' (11 values, mostly too high; 2.2% in changes between like cases, with 53 of 53 the right way; mark met); 1.6% for the distances between layers' middles, against their bulk crystals' (13 values, mostly too high; 3.4% in changes between like cases, with 67 of 67 the right way; mark met). The marks are our own, and were set beforehand.", "r²SCAN+rVV10's steps are 10% off measured ones in bilayers and 20% in thicker stacks, for BN and dichalcogenides. It puts MoS₂'s above those of WS₂, MoSe₂ and WSe₂, where the one study of all four puts it lowest.", "The LDA has no long-range dispersion. Its binding energies in an early sample of bilayers differ from r²SCAN+rVV10's by 34% (144 cases, mostly below, and 50% at worst).", "Band edges and gaps weren't checked against measurements. These methods' gaps, HSE06's included, are usually under a free layer's quasiparticle gap."], "layers": [{"layer": "H-MoTe₂", "structure": "trigonal prismatic (H)", "r²SCAN+rVV10": {"own_lattice_constant_A": 3.536, "strain_percent": 0.0, "size_of_its_own_step_V": 0.0}}], "each_layer_against_the_one_below": ["parallel", "parallel", "parallel"], "lattice_constant_A": {"r²SCAN+rVV10": 3.536, "LDA": 3.465}, "spacings_from_the_bottom_A": {"r²SCAN+rVV10": [3.569, 3.565, 3.57], "LDA": [3.332, 3.343, 3.336]}, "potential's_step_mV": {"r²SCAN+rVV10": -51.6, "LDA": -70.3, "HSE06-D3(BJ)": -51.6}, "methods_agree_on_its_sign": "yes", "polarisation_pC_per_m": {"r²SCAN+rVV10": -0.457, "LDA": -0.622, "HSE06-D3(BJ)": -0.457}, "rise_of_the_mean_potential_at_the_atoms_from_each_layer_to_the_next_mV": {"r²SCAN+rVV10": [-41.8, 47.7, -55.0], "LDA": [-48.7, 58.7, -75.4], "HSE06": [-40.9, 48.5, -57.1]}, "electrons_moved_up_across_each_gap_1e12_per_cm2": {"r²SCAN+rVV10": [1.44, -1.57, 1.64]}, "gap_eV": {"r²SCAN+rVV10": 1.033, "LDA": 0.804, "HSE06": 1.369}, "valence_and_conduction_edges_against_the_vacuum_above_eV": {"r²SCAN+rVV10": [-5.025, -3.992], "LDA": [-5.037, -4.234], "HSE06": [-5.179, -3.809]}, "their_places": {"r²SCAN+rVV10": ["Γ, with 11%, 45%, 36% and 8% on the layers from the bottom", "0.60 of the way from Γ to K, with 15%, 30%, 42% and 13% on the layers from the bottom"], "HSE06": ["Γ, with 11%, 44%, 36% and 8% on the layers from the bottom", "0.60 of the way from Γ to K, with 15%, 30%, 41% and 13% on the layers from the bottom"]}, "r²SCAN+rVV10_structure": {"cell_A": [[3.0624, -1.7681, 0.0], [3.0624, 1.7681, 0.0], [0.0, 0.0, 38.0]], "fractional_positions": {"Te": "0.0000 0.0000 0.1698; 0.0000 0.0000 0.2645; 0.3333 0.3333 0.3584; 0.3333 0.3333 0.4531; 0.0000 0.0000 0.5469; 0.0000 0.0000 0.6416; 0.3333 0.3333 0.7355; 0.3333 0.3333 0.8302", "Mo": "0.3333 0.3333 0.2171; 0.6667 0.6667 0.4057; 0.3333 0.3333 0.5942; 0.6667 0.6667 0.7829"}}, "run_times": ["r²SCAN+rVV10 relaxation in VASP, 3 runs (3 atoms): 44 to 109 s each on 8 vCPUs (AMD EPYC, Intel Xeon).", "r²SCAN+rVV10 relaxation in VASP (12 atoms): 671 s on 16 vCPUs (AMD EPYC).", "r²SCAN+rVV10 single point and bands in VASP (12 atoms): 161 s on 32 vCPUs (AMD EPYC).", "rev-vdW-DF2 relaxation in VASP, 3 runs (3 to 12 atoms): 63 to 596 s each on 8 vCPUs (AMD EPYC).", "rev-vdW-DF2 single point and bands in VASP (12 atoms): 182 s on 16 vCPUs (Intel Xeon).", "rev-vdW-DF2 single point and bands with spin–orbit coupling in VASP (12 atoms): 944 s on 32 vCPUs (AMD EPYC).", "optB86b-vdW relaxation in VASP, 3 runs (3 to 12 atoms): 58 to 601 s each on 8 vCPUs (AMD EPYC).", "optB86b-vdW single point and bands in VASP (12 atoms): 208 s on 16 vCPUs (AMD EPYC).", "LDA relaxation in VASP, 3 runs (3 to 12 atoms): 35 to 537 s each on 8 vCPUs (AMD EPYC).", "LDA single point and bands in VASP (12 atoms): 175 s on 16 vCPUs (AMD EPYC).", "r²SCAN+rVV10 single points with spin in VASP (12 atoms): 872 s on 16 vCPUs (AMD EPYC).", "r²SCAN+rVV10 single points of the layers, together and alone, in VASP (12 atoms): 407 s on 16 vCPUs (AMD EPYC).", "HSE06-D3(BJ) single point in VASP (12 atoms): 1,607 s on 32 vCPUs (AMD EPYC)."]}